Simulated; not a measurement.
{"material": "amorphous Ba₀.₉La₀.₁O₁.₀₅ on GaN", "family": "amorphous insulators on GaN and silicon carbide", "design": {"channel": "GaN", "host": "Ba", "guest": "La", "share": 0.1, "nitrogen": 0}, "what": "one periodic stack of amorphous Ba₀.₉La₀.₁O₁.₀₅ and GaN(0001), with two interfaces", "formula": "Ba41Ga120La4H18N120O56", "method": "Quenched from the melt with the learned potential PET-MAD, and partly relaxed in r²SCAN with the channel's inner planes held. The barriers use this stack's line-up, HSE06 edges for the channel, and dielectric-dependent PBE0 edges for the vibrating glass. The channel is two mirrored halves, whose backs are capped with hydrogen and face each other across a gap.", "check_against_measurements": {"summary": "Barriers for holes were compared with 18 photoemission values from three groups, mostly of simple oxides on GaN. A change of insulator within one group's values was 0.63 eV off, against 1.03 eV for predicting no change, but among the metal oxides alone it was hardly better than predicting no change. Barriers for electrons failed the same check (1.6 eV off, no better than no change), and oxynitrides, the interface's own dipole and the other properties are unchecked.", "properties": {"barrier for holes": {"bar": "missed, with an error in a change of 0.63 eV, where 0.5 was allowed and predicting no change gives 1.03", "least_change_taken_as_resolved": "0.65 eV"}}, "failed": {"barrier for electrons": "an error in a change of 1.63 eV, against a bar of 0.50 and 1.60 for predicting no change"}}, "known_limit": "Against 12 measured cases on GaN and SiC, ten of this method's conduction edges were within about 0.8 eV, as often high as low. MgO's was about 3 eV too low, and that of an oxide of Al and Ti 1.5 eV too high. So a change in the barrier for electrons between insulators was no better than predicting none.", "caveats": ["By our own rule, a cell is partly crystallised if its cations' strongest Bragg peak is over half a perfect crystal's. Glassy ones have 0.15 to 0.4 of it, and some lie between.", "The hybrid's gaps of these glasses can miss those of real films by about 2 eV either way. Silica's is 9.9 eV against a measured 8.9 (Afanas'ev and Stesmans, 2000), and MgO's barriers on GaN are 2.3 eV for holes and 0.1 for electrons, against a measured 1.2 and 2.8 (Supardan and colleagues, 2019)."], "quench_ps": 13.8, "partly_crystallised": false, "strongest_bragg_peak_of_the_cations": 0.397, "barriers_ev": {"electrons": 0.294, "holes": 0.418}, "r2scan_gap_at_one_k_point_ev": 1.362, "largest_force_left_ev_angstrom": 0.084, "structure_from_learned_potential": {"lattice_angstrom": [[9.567, 5.524, 0.0], [-9.567, 5.524, 0.0], [0.0, 0.0, 56.588]], "sites_fractional": [["Ga", 0.9991, 0.5229, 0.4942], ["Ga", 0.1551, 0.821, 0.4935], ["Ga", 0.9829, 0.9892, 0.4934], ["Ga", 0.1511, 0.3242, 0.498], ["Ga", 0.3336, 0.66, 0.4984], ["Ga", 0.3229, 0.163, 0.4985], ["Ga", 0.5014, 0.5037, 0.4975], ["Ga", 0.687, 0.8331, 0.495], ["Ga", 0.5013, 0.9931, 0.4999], ["Ga", 0.6583, 0.3331, 0.498], ["Ga", 0.8487, 0.6784, 0.4945], ["Ga", 0.8308, 0.1751, 0.4871], ["N", 0.1756, 0.6679, 0.483], ["N", 0.3308, 0.9937, 0.4874], ["N", 0.1548, 0.1597, 0.4853], ["N", 0.3257, 0.4902, 0.486], ["N", 0.5084, 0.8286, 0.4871], ["N", 0.4916, 0.3299, 0.4859], ["N", 0.6717, 0.6628, 0.4837], ["N", 0.8307, 0.0094, 0.4818], ["N", 0.658, 0.1656, 0.485], ["N", 0.8231, 0.4971, 0.484], ["N", 0.005, 0.8402, 0.4814], ["N", 0.9972, 0.3469, 0.4848], ["Ga", 0.169, 0.667, 0.4491], ["Ga", 0.3336, 0.0001, 0.4512], ["Ga", 0.1664, 0.1664, 0.4506], ["Ga", 0.3328, 0.499, 0.4512], ["Ga", 0.5006, 0.8326, 0.4514], ["Ga", 0.4985, 0.3334, 0.4511], ["Ga", 0.6664, 0.6649, 0.4496], ["Ga", 0.8328, 0.9989, 0.4478], ["Ga", 0.6616, 0.1664, 0.4496], ["Ga", 0.8309, 0.4988, 0.4497], ["Ga", 0.0005, 0.8337, 0.448], ["Ga", 0.0037, 0.338, 0.4492], ["N", 0.0, 0.5, 0.4386], ["N", 0.1667, 0.8333, 0.4386], ["N", 0.0, 0.0, 0.4386], ["N", 0.1667, 0.3333, 0.4386], ["N", 0.3333, 0.6667, 0.4386], ["N", 0.3333, 0.1667, 0.4386], ["N", 0.5, 0.5, 0.4386], ["N", 0.6667, 0.8333, 0.4386], ["N", 0.5, 0.0, 0.4386], ["N", 0.6667, 0.3333, 0.4386], ["N", 0.8333, 0.6667, 0.4386], ["N", 0.8333, 0.1667, 0.4386], ["Ga", 0.0, 0.5, 0.404], ["Ga", 0.1667, 0.8333, 0.404], ["Ga", 0.0, 0.0, 0.404], ["Ga", 0.1667, 0.3333, 0.404], ["Ga", 0.3333, 0.6667, 0.404], ["Ga", 0.3333, 0.1667, 0.404], ["Ga", 0.5, 0.5, 0.404], ["Ga", 0.6667, 0.8333, 0.404], ["Ga", 0.5, 0.0, 0.404], ["Ga", 0.6667, 0.3333, 0.404], ["Ga", 0.8333, 0.6667, 0.404], ["Ga", 0.8333, 0.1667, 0.404], ["N", 0.1667, 0.6667, 0.3927], ["N", 0.3333, 1.0, 0.3927], ["N", 0.1667, 0.1667, 0.3927], ["N", 0.3333, 0.5, 0.3927], ["N", 0.5, 0.8333, 0.3927], ["N", 0.5, 0.3333, 0.3927], ["N", 0.6667, 0.6667, 0.3927], ["N", 0.8333, 1.0, 0.3927], ["N", 0.6667, 0.1667, 0.3927], ["N", 0.8333, 0.5, 0.3927], ["N", 0.0, 0.8333, 0.3927], ["N", 1.0, 0.3333, 0.3927], ["Ga", 0.1667, 0.6667, 0.3581], ["Ga", 0.3333, 1.0, 0.3581], ["Ga", 0.1667, 0.1667, 0.3581], ["Ga", 0.3333, 0.5, 0.3581], ["Ga", 0.5, 0.8333, 0.3581], ["Ga", 0.5, 0.3333, 0.3581], ["Ga", 0.6667, 0.6667, 0.3581], ["Ga", 0.8333, 1.0, 0.3581], ["Ga", 0.6667, 0.1667, 0.3581], ["Ga", 0.8333, 0.5, 0.3581], ["Ga", 0.0, 0.8333, 0.3581], ["Ga", 1.0, 0.3333, 0.3581], ["N", 0.0, 0.5, 0.3468], ["N", 0.1667, 0.8333, 0.3468], ["N", 0.0, 0.0, 0.3468], ["N", 0.1667, 0.3333, 0.3468], ["N", 0.3333, 0.6667, 0.3468], ["N", 0.3333, 0.1667, 0.3468], ["N", 0.5, 0.5, 0.3468], ["N", 0.6667, 0.8333, 0.3468], ["N", 0.5, 0.0, 0.3468], ["N", 0.6667, 0.3333, 0.3468], ["N", 0.8333, 0.6667, 0.3468], ["N", 0.8333, 0.1667, 0.3468], ["Ga", 0.0, 0.5, 0.3122], ["Ga", 0.1667, 0.8333, 0.3122], ["Ga", 0.0, 0.0, 0.3122], ["Ga", 0.1667, 0.3333, 0.3122], ["Ga", 0.3333, 0.6667, 0.3122], ["Ga", 0.3333, 0.1667, 0.3122], ["Ga", 0.5, 0.5, 0.3122], ["Ga", 0.6667, 0.8333, 0.3122], ["Ga", 0.5, 0.0, 0.3122], ["Ga", 0.6667, 0.3333, 0.3122], ["Ga", 0.8333, 0.6667, 0.3122], ["Ga", 0.8333, 0.1667, 0.3122], ["N", 0.1667, 0.6667, 0.3009], ["N", 0.3333, 1.0, 0.3009], ["N", 0.1667, 0.1667, 0.3009], ["N", 0.3333, 0.5, 0.3009], ["N", 0.5, 0.8333, 0.3009], ["N", 0.5, 0.3333, 0.3009], ["N", 0.6667, 0.6667, 0.3009], ["N", 0.8333, 1.0, 0.3009], ["N", 0.6667, 0.1667, 0.3009], ["N", 0.8333, 0.5, 0.3009], ["N", 0.0, 0.8333, 0.3009], ["N", 1.0, 0.3333, 0.3009], ["H", 0.3333, 1.0, 0.2829], ["H", 0.1667, 0.1667, 0.2829], ["H", 0.3333, 0.5, 0.2829], ["H", 0.5, 0.8333, 0.2829], ["H", 0.6667, 0.6667, 0.2829], ["H", 0.6667, 0.1667, 0.2829], ["H", 0.8333, 0.5, 0.2829], ["H", 0.0, 0.8333, 0.2829], ["H", 1.0, 0.3333, 0.2829], ["Ga", 0.0048, 0.508, 0.9963], ["Ga", 0.1645, 0.8373, 0.9991], ["Ga", 0.9791, 0.9811, 0.0037], ["Ga", 0.1625, 0.3304, 0.006], ["Ga", 0.3415, 0.6664, 0.9965], ["Ga", 0.3321, 0.1693, 0.9981], ["Ga", 0.5144, 0.5051, 0.9987], ["Ga", 0.6816, 0.8329, 0.0049], ["Ga", 0.4988, 0.9973, 0.9964], ["Ga", 0.6684, 0.3329, 0.9966], ["Ga", 0.8335, 0.6843, 0.0037], ["Ga", 0.8312, 0.1599, 0.9973], ["N", 0.1745, 0.6703, 0.0094], ["N", 0.3348, 0.0028, 0.01], ["N", 0.1561, 0.1574, 0.0104], ["N", 0.336, 0.4959, 0.0099], ["N", 0.507, 0.8329, 0.0096], ["N", 0.5019, 0.3329, 0.0103], ["N", 0.6624, 0.6621, 0.0152], ["N", 0.8326, 0.0079, 0.0146], ["N", 0.6675, 0.1658, 0.0093], ["N", 0.8352, 0.5083, 0.0089], ["N", 0.0061, 0.8342, 0.0147], ["N", 0.9961, 0.3353, 0.0099], ["Ga", 0.1676, 0.6671, 0.0444], ["Ga", 0.334, 0.0003, 0.0447], ["Ga", 0.1666, 0.1641, 0.0462], ["Ga", 0.3366, 0.5025, 0.0456], ["Ga", 0.4997, 0.834, 0.045], ["Ga", 0.5012, 0.3334, 0.0448], ["Ga", 0.6657, 0.6652, 0.0482], ["Ga", 0.8334, 0.0022, 0.0478], ["Ga", 0.6661, 0.166, 0.0443], ["Ga", 0.8331, 0.4998, 0.0446], ["Ga", 0.0017, 0.8329, 0.0478], ["Ga", 0.9965, 0.3334, 0.0456], ["N", 0.0, 0.5, 0.0572], ["N", 0.1667, 0.8333, 0.0572], ["N", 0.0, 0.0, 0.0572], ["N", 0.1667, 0.3333, 0.0572], ["N", 0.3333, 0.6667, 0.0572], ["N", 0.3333, 0.1667, 0.0572], ["N", 0.5, 0.5, 0.0572], ["N", 0.6667, 0.8333, 0.0572], ["N", 0.5, 0.0, 0.0572], ["N", 0.6667, 0.3333, 0.0572], ["N", 0.8333, 0.6667, 0.0572], ["N", 0.8333, 0.1667, 0.0572], ["Ga", 0.0, 0.5, 0.0918], ["Ga", 0.1667, 0.8333, 0.0918], ["Ga", 0.0, 0.0, 0.0918], ["Ga", 0.1667, 0.3333, 0.0918], ["Ga", 0.3333, 0.6667, 0.0918], ["Ga", 0.3333, 0.1667, 0.0918], ["Ga", 0.5, 0.5, 0.0918], ["Ga", 0.6667, 0.8333, 0.0918], ["Ga", 0.5, 0.0, 0.0918], ["Ga", 0.6667, 0.3333, 0.0918], ["Ga", 0.8333, 0.6667, 0.0918], ["Ga", 0.8333, 0.1667, 0.0918], ["N", 0.1667, 0.6667, 0.1031], ["N", 0.3333, 1.0, 0.1031], ["N", 0.1667, 0.1667, 0.1031], ["N", 0.3333, 0.5, 0.1031], ["N", 0.5, 0.8333, 0.1031], ["N", 0.5, 0.3333, 0.1031], ["N", 0.6667, 0.6667, 0.1031], ["N", 0.8333, 1.0, 0.1031], ["N", 0.6667, 0.1667, 0.1031], ["N", 0.8333, 0.5, 0.1031], ["N", 0.0, 0.8333, 0.1031], ["N", 1.0, 0.3333, 0.1031], ["Ga", 0.1667, 0.6667, 0.1377], ["Ga", 0.3333, 1.0, 0.1377], ["Ga", 0.1667, 0.1667, 0.1377], ["Ga", 0.3333, 0.5, 0.1377], ["Ga", 0.5, 0.8333, 0.1377], ["Ga", 0.5, 0.3333, 0.1377], ["Ga", 0.6667, 0.6667, 0.1377], ["Ga", 0.8333, 1.0, 0.1377], ["Ga", 0.6667, 0.1667, 0.1377], ["Ga", 0.8333, 0.5, 0.1377], ["Ga", 0.0, 0.8333, 0.1377], ["Ga", 1.0, 0.3333, 0.1377], ["N", 0.0, 0.5, 0.149], ["N", 0.1667, 0.8333, 0.149], ["N", 0.0, 0.0, 0.149], ["N", 0.1667, 0.3333, 0.149], ["N", 0.3333, 0.6667, 0.149], ["N", 0.3333, 0.1667, 0.149], ["N", 0.5, 0.5, 0.149], ["N", 0.6667, 0.8333, 0.149], ["N", 0.5, 0.0, 0.149], ["N", 0.6667, 0.3333, 0.149], ["N", 0.8333, 0.6667, 0.149], ["N", 0.8333, 0.1667, 0.149], ["Ga", 0.0, 0.5, 0.1836], ["Ga", 0.1667, 0.8333, 0.1836], ["Ga", 0.0, 0.0, 0.1836], ["Ga", 0.1667, 0.3333, 0.1836], ["Ga", 0.3333, 0.6667, 0.1836], ["Ga", 0.3333, 0.1667, 0.1836], ["Ga", 0.5, 0.5, 0.1836], ["Ga", 0.6667, 0.8333, 0.1836], ["Ga", 0.5, 0.0, 0.1836], ["Ga", 0.6667, 0.3333, 0.1836], ["Ga", 0.8333, 0.6667, 0.1836], ["Ga", 0.8333, 0.1667, 0.1836], ["N", 0.1667, 0.6667, 0.1949], ["N", 0.3333, 1.0, 0.1949], ["N", 0.1667, 0.1667, 0.1949], ["N", 0.3333, 0.5, 0.1949], ["N", 0.5, 0.8333, 0.1949], ["N", 0.5, 0.3333, 0.1949], ["N", 0.6667, 0.6667, 0.1949], ["N", 0.8333, 1.0, 0.1949], ["N", 0.6667, 0.1667, 0.1949], ["N", 0.8333, 0.5, 0.1949], ["N", 0.0, 0.8333, 0.1949], ["N", 1.0, 0.3333, 0.1949], ["H", 0.3333, 1.0, 0.2129], ["H", 0.1667, 0.1667, 0.2129], ["H", 0.3333, 0.5, 0.2129], ["H", 0.5, 0.8333, 0.2129], ["H", 0.6667, 0.6667, 0.2129], ["H", 0.6667, 0.1667, 0.2129], ["H", 0.8333, 0.5, 0.2129], ["H", 0.0, 0.8333, 0.2129], ["H", 1.0, 0.3333, 0.2129], ["Ba", 0.7953, 0.6312, 0.7186], ["O", 0.4491, 0.3167, 0.5811], ["O", 0.6289, 0.1755, 0.9107], ["Ba", 0.6053, 0.3155, 0.7532], ["Ba", 0.7384, 0.5726, 0.551], ["Ba", 0.176, 0.7376, 0.5554], ["Ba", 0.2227, 0.7544, 0.7474], ["O", 0.6682, 0.3347, 0.5301], ["O", 0.6763, 0.622, 0.7562], ["O", 0.666, 0.1951, 0.5826], ["O", 0.5151, 0.641, 0.6922], ["O", 0.1953, 0.588, 0.6401], ["O", 0.3405, 0.3696, 0.6387], ["O", 0.1955, 0.8239, 0.8559], ["O", 0.5565, 0.9851, 0.7005], ["O", 0.6742, 0.325, 0.9644], ["Ba", 0.3554, 0.7389, 0.6756], ["Ba", 0.2464, 0.2152, 0.8921], ["Ba", 0.0685, 0.4694, 0.6008], ["O", 0.58, 0.5628, 0.9688], ["O", 0.7586, 0.6093, 0.6459], ["Ba", 0.1694, 0.6446, 0.8336], ["O", 0.217, 0.8374, 0.6999], ["Ba", 0.809, 0.0841, 0.6068], ["O", 0.9384, 0.5696, 0.7464], ["Ba", 0.2438, 0.1735, 0.6091], ["Ba", 0.5657, 0.7964, 0.5545], ["La", 0.4563, 0.1483, 0.5578], ["Ba", 0.0379, 0.0599, 0.5524], ["O", 0.298, 0.1594, 0.5303], ["Ba", 0.9048, 0.7762, 0.6089], ["La", 0.0021, 0.126, 0.7167], ["O", 0.9299, 0.5862, 0.5841], ["O", 0.1105, 0.3273, 0.6953], ["Ba", 0.6889, 0.3962, 0.6062], ["La", 0.3943, 0.0694, 0.7093], ["Ba", 0.6637, 0.851, 0.9484], ["O", 0.5532, 0.8784, 0.6409], ["O", 0.2407, 0.9964, 0.9106], ["Ba", 0.5366, 0.2241, 0.813], ["La", 0.482, 0.1638, 0.9416], ["O", 0.3599, 0.6569, 0.9647], ["Ba", 0.4155, 0.0063, 0.8791], ["O", 0.3625, 0.6266, 0.7468], ["Ba", 0.3451, 0.4311, 0.7177], ["Ba", 0.9771, 0.5813, 0.6576], ["Ba", 0.4636, 0.6053, 0.6157], ["O", 0.1085, 0.8183, 0.6372], ["O", 0.9151, 0.565, 0.9091], ["Ba", 0.8019, 0.2101, 0.5464], ["O", 0.8334, 0.8361, 0.9816], ["O", 0.4247, 0.3252, 0.7818], ["O", 0.0103, 0.5115, 0.9642], ["O", 0.5316, 0.0041, 0.5317], ["Ba", 0.0556, 0.0244, 0.947], ["O", 0.8483, 0.8882, 0.7059], ["O", 0.8001, 0.0039, 0.5662], ["O", 0.8477, 0.8261, 0.9245], ["O", 0.3914, 0.0466, 0.7511], ["Ba", 0.897, 0.3007, 0.9354], ["O", 0.9577, 0.0287, 0.642], ["Ba", 0.6686, 0.3858, 0.889], ["O", 0.319, 0.1994, 0.9667], ["Ba", 0.9947, 0.4025, 0.7697], ["Ba", 0.2147, 0.7377, 0.944], ["O", 0.4624, 0.3389, 0.9147], ["O", 0.5107, 0.2231, 0.8546], ["Ba", 0.8759, 0.6286, 0.785], ["Ba", 0.3089, 0.4275, 0.5534], ["Ba", 0.6405, 0.1139, 0.6614], ["O", 0.5314, 0.5588, 0.5284], ["O", 0.305, 0.6504, 0.5299], ["Ba", 0.4733, 0.5698, 0.7798], ["Ba", 0.5268, 0.4047, 0.6671], ["O", 0.1199, 0.654, 0.7922], ["Ba", 0.3473, 0.4264, 0.9464], ["O", 0.1182, 0.2569, 0.922], ["O", 0.3197, 0.6616, 0.5851], ["Ba", 0.2144, 0.1198, 0.7654], ["Ba", 0.1421, 0.9827, 0.6681], ["O", 0.0839, 0.2758, 0.5283], ["O", 0.1106, 0.8391, 0.9686], ["O", 0.5562, 0.3513, 0.7114], ["Ba", 0.7392, 0.8225, 0.6636], ["O", 0.2621, 0.9712, 0.5793], ["O", 0.8436, 0.8622, 0.5172], ["Ba", 0.097, 0.3153, 0.6522], ["O", 0.0852, 0.2448, 0.5887], ["O", 0.0032, 0.6756, 0.5166], ["Ba", 0.8173, 0.5974, 0.949], ["O", 0.212, 0.132, 0.7197], ["Ba", 0.9978, 0.7937, 0.8922], ["Ba", 0.6032, 0.8242, 0.7254], ["O", 0.8561, 0.3372, 0.6359], ["O", 0.8454, 0.1114, 0.9669], ["O", 0.0386, 0.2069, 0.7541], ["O", 0.4734, 0.9766, 0.9644], ["O", 0.6639, 0.6677, 0.5869], ["Ba", 0.3232, 0.8523, 0.6158], ["O", 0.4196, 0.1256, 0.6655], ["O", 0.7699, 0.375, 0.7925]]}, "structure_after_r2scan": {"lattice_angstrom": [[9.567, 5.524, 0.0], [-9.567, 5.524, 0.0], [0.0, 0.0, 56.588]], "sites_fractional": [["Ga", 0.0013, 0.526, 0.4948], ["Ga", 0.1573, 0.8204, 0.4942], ["Ga", 0.9862, 0.988, 0.4933], ["Ga", 0.154, 0.326, 0.498], ["Ga", 0.3344, 0.6611, 0.4983], ["Ga", 0.326, 0.1624, 0.4987], ["Ga", 0.5039, 0.5046, 0.4976], ["Ga", 0.685, 0.8306, 0.4944], ["Ga", 0.5035, 0.9953, 0.4997], ["Ga", 0.6619, 0.3358, 0.4982], ["Ga", 0.8489, 0.6859, 0.4965], ["Ga", 0.8323, 0.1749, 0.4878], ["N", 0.1771, 0.6678, 0.4828], ["N", 0.3325, 0.9937, 0.4871], ["N", 0.1572, 0.1605, 0.4855], ["N", 0.328, 0.4914, 0.4861], ["N", 0.5091, 0.8301, 0.4869], ["N", 0.4936, 0.3304, 0.4861], ["N", 0.6706, 0.6621, 0.4832], ["N", 0.8325, 0.0084, 0.4824], ["N", 0.6607, 0.1674, 0.485], ["N", 0.8259, 0.5026, 0.4849], ["N", 0.0074, 0.839, 0.4815], ["N", 0.9982, 0.3472, 0.4851], ["Ga", 0.1689, 0.667, 0.4492], ["Ga", 0.3333, 0.9995, 0.4514], ["Ga", 0.1667, 0.1664, 0.4508], ["Ga", 0.3333, 0.4993, 0.4513], ["Ga", 0.5005, 0.8326, 0.4514], ["Ga", 0.4987, 0.3335, 0.4513], ["Ga", 0.6667, 0.6646, 0.4496], ["Ga", 0.8329, 0.999, 0.4481], ["Ga", 0.662, 0.1667, 0.4498], ["Ga", 0.8311, 0.5, 0.4504], ["Ga", 0.0005, 0.833, 0.4483], ["Ga", 0.0038, 0.3385, 0.4496], ["N", 0.0, 0.5, 0.4386], ["N", 0.1667, 0.8333, 0.4386], ["N", 0.0, 0.0, 0.4386], ["N", 0.1667, 0.3333, 0.4386], ["N", 0.3333, 0.6667, 0.4386], ["N", 0.3333, 0.1667, 0.4386], ["N", 0.5, 0.5, 0.4386], ["N", 0.6667, 0.8333, 0.4386], ["N", 0.5, 0.0, 0.4386], ["N", 0.6667, 0.3333, 0.4386], ["N", 0.8333, 0.6667, 0.4386], ["N", 0.8333, 0.1667, 0.4386], ["Ga", 0.0, 0.5, 0.404], ["Ga", 0.1667, 0.8333, 0.404], ["Ga", 0.0, 0.0, 0.404], ["Ga", 0.1667, 0.3333, 0.404], ["Ga", 0.3333, 0.6667, 0.404], ["Ga", 0.3333, 0.1667, 0.404], ["Ga", 0.5, 0.5, 0.404], ["Ga", 0.6667, 0.8333, 0.404], ["Ga", 0.5, 0.0, 0.404], ["Ga", 0.6667, 0.3333, 0.404], ["Ga", 0.8333, 0.6667, 0.404], ["Ga", 0.8333, 0.1667, 0.404], ["N", 0.1667, 0.6667, 0.3927], ["N", 0.3333, 1.0, 0.3927], ["N", 0.1667, 0.1667, 0.3927], ["N", 0.3333, 0.5, 0.3927], ["N", 0.5, 0.8333, 0.3927], ["N", 0.5, 0.3333, 0.3927], ["N", 0.6667, 0.6667, 0.3927], ["N", 0.8333, 1.0, 0.3927], ["N", 0.6667, 0.1667, 0.3927], ["N", 0.8333, 0.5, 0.3927], ["N", 0.0, 0.8333, 0.3927], ["N", 1.0, 0.3333, 0.3927], ["Ga", 0.1667, 0.6667, 0.3581], ["Ga", 0.3333, 1.0, 0.3581], ["Ga", 0.1667, 0.1667, 0.3581], ["Ga", 0.3333, 0.5, 0.3581], ["Ga", 0.5, 0.8333, 0.3581], ["Ga", 0.5, 0.3333, 0.3581], ["Ga", 0.6667, 0.6667, 0.3581], ["Ga", 0.8333, 1.0, 0.3581], ["Ga", 0.6667, 0.1667, 0.3581], ["Ga", 0.8333, 0.5, 0.3581], ["Ga", 0.0, 0.8333, 0.3581], ["Ga", 1.0, 0.3333, 0.3581], ["N", 0.0, 0.5, 0.3468], ["N", 0.1667, 0.8333, 0.3468], ["N", 0.0, 0.0, 0.3468], ["N", 0.1667, 0.3333, 0.3468], ["N", 0.3333, 0.6667, 0.3468], ["N", 0.3333, 0.1667, 0.3468], ["N", 0.5, 0.5, 0.3468], ["N", 0.6667, 0.8333, 0.3468], ["N", 0.5, 0.0, 0.3468], ["N", 0.6667, 0.3333, 0.3468], ["N", 0.8333, 0.6667, 0.3468], ["N", 0.8333, 0.1667, 0.3468], ["Ga", 0.0, 0.5, 0.3122], ["Ga", 0.1667, 0.8333, 0.3122], ["Ga", 0.0, 0.0, 0.3122], ["Ga", 0.1667, 0.3333, 0.3122], ["Ga", 0.3333, 0.6667, 0.3122], ["Ga", 0.3333, 0.1667, 0.3122], ["Ga", 0.5, 0.5, 0.3122], ["Ga", 0.6667, 0.8333, 0.3122], ["Ga", 0.5, 0.0, 0.3122], ["Ga", 0.6667, 0.3333, 0.3122], ["Ga", 0.8333, 0.6667, 0.3122], ["Ga", 0.8333, 0.1667, 0.3122], ["N", 0.1667, 0.6667, 0.3009], ["N", 0.3333, 1.0, 0.3009], ["N", 0.1667, 0.1667, 0.3009], ["N", 0.3333, 0.5, 0.3009], ["N", 0.5, 0.8333, 0.3009], ["N", 0.5, 0.3333, 0.3009], ["N", 0.6667, 0.6667, 0.3009], ["N", 0.8333, 1.0, 0.3009], ["N", 0.6667, 0.1667, 0.3009], ["N", 0.8333, 0.5, 0.3009], ["N", 0.0, 0.8333, 0.3009], ["N", 1.0, 0.3333, 0.3009], ["H", 0.3333, 1.0, 0.2829], ["H", 0.1667, 0.1667, 0.2829], ["H", 0.3333, 0.5, 0.2829], ["H", 0.5, 0.8333, 0.2829], ["H", 0.6667, 0.6667, 0.2829], ["H", 0.6667, 0.1667, 0.2829], ["H", 0.8333, 0.5, 0.2829], ["H", 0.0, 0.8333, 0.2829], ["H", 1.0, 0.3333, 0.2829], ["Ga", 0.0037, 0.5061, 0.9964], ["Ga", 0.1641, 0.8364, 0.9989], ["Ga", 0.9795, 0.9816, 0.0034], ["Ga", 0.1624, 0.3303, 0.006], ["Ga", 0.3404, 0.6655, 0.9966], ["Ga", 0.3311, 0.1677, 0.9981], ["Ga", 0.5138, 0.505, 0.9988], ["Ga", 0.6816, 0.8326, 0.005], ["Ga", 0.4989, 0.9965, 0.9968], ["Ga", 0.6667, 0.331, 0.9967], ["Ga", 0.8346, 0.6845, 0.0033], ["Ga", 0.8313, 0.1594, 0.9974], ["N", 0.1735, 0.6694, 0.0095], ["N", 0.3347, 0.002, 0.0101], ["N", 0.1565, 0.1576, 0.0105], ["N", 0.336, 0.496, 0.0101], ["N", 0.5068, 0.8318, 0.0097], ["N", 0.5008, 0.332, 0.0103], ["N", 0.6635, 0.662, 0.0151], ["N", 0.8327, 0.007, 0.0146], ["N", 0.6673, 0.1651, 0.0095], ["N", 0.8341, 0.5073, 0.0087], ["N", 0.0064, 0.8346, 0.0145], ["N", 0.9958, 0.3346, 0.0101], ["Ga", 0.1675, 0.6671, 0.0443], ["Ga", 0.3337, 0.0001, 0.0447], ["Ga", 0.1664, 0.1639, 0.0461], ["Ga", 0.3365, 0.5024, 0.0456], ["Ga", 0.4997, 0.8338, 0.045], ["Ga", 0.501, 0.3332, 0.0447], ["Ga", 0.6658, 0.6652, 0.0481], ["Ga", 0.8335, 0.0022, 0.0478], ["Ga", 0.6661, 0.1659, 0.0443], ["Ga", 0.8329, 0.4999, 0.0445], ["Ga", 0.0017, 0.833, 0.0477], ["Ga", 0.9964, 0.3333, 0.0455], ["N", 0.0, 0.5, 0.0572], ["N", 0.1667, 0.8333, 0.0572], ["N", 0.0, 0.0, 0.0572], ["N", 0.1667, 0.3333, 0.0572], ["N", 0.3333, 0.6667, 0.0572], ["N", 0.3333, 0.1667, 0.0572], ["N", 0.5, 0.5, 0.0572], ["N", 0.6667, 0.8333, 0.0572], ["N", 0.5, 0.0, 0.0572], ["N", 0.6667, 0.3333, 0.0572], ["N", 0.8333, 0.6667, 0.0572], ["N", 0.8333, 0.1667, 0.0572], ["Ga", 0.0, 0.5, 0.0918], ["Ga", 0.1667, 0.8333, 0.0918], ["Ga", 0.0, 0.0, 0.0918], ["Ga", 0.1667, 0.3333, 0.0918], ["Ga", 0.3333, 0.6667, 0.0918], ["Ga", 0.3333, 0.1667, 0.0918], ["Ga", 0.5, 0.5, 0.0918], ["Ga", 0.6667, 0.8333, 0.0918], ["Ga", 0.5, 0.0, 0.0918], ["Ga", 0.6667, 0.3333, 0.0918], ["Ga", 0.8333, 0.6667, 0.0918], ["Ga", 0.8333, 0.1667, 0.0918], ["N", 0.1667, 0.6667, 0.1031], ["N", 0.3333, 1.0, 0.1031], ["N", 0.1667, 0.1667, 0.1031], ["N", 0.3333, 0.5, 0.1031], ["N", 0.5, 0.8333, 0.1031], ["N", 0.5, 0.3333, 0.1031], ["N", 0.6667, 0.6667, 0.1031], ["N", 0.8333, 1.0, 0.1031], ["N", 0.6667, 0.1667, 0.1031], ["N", 0.8333, 0.5, 0.1031], ["N", 0.0, 0.8333, 0.1031], ["N", 1.0, 0.3333, 0.1031], ["Ga", 0.1667, 0.6667, 0.1377], ["Ga", 0.3333, 1.0, 0.1377], ["Ga", 0.1667, 0.1667, 0.1377], ["Ga", 0.3333, 0.5, 0.1377], ["Ga", 0.5, 0.8333, 0.1377], ["Ga", 0.5, 0.3333, 0.1377], ["Ga", 0.6667, 0.6667, 0.1377], ["Ga", 0.8333, 1.0, 0.1377], ["Ga", 0.6667, 0.1667, 0.1377], ["Ga", 0.8333, 0.5, 0.1377], ["Ga", 0.0, 0.8333, 0.1377], ["Ga", 1.0, 0.3333, 0.1377], ["N", 0.0, 0.5, 0.149], ["N", 0.1667, 0.8333, 0.149], ["N", 0.0, 0.0, 0.149], ["N", 0.1667, 0.3333, 0.149], ["N", 0.3333, 0.6667, 0.149], ["N", 0.3333, 0.1667, 0.149], ["N", 0.5, 0.5, 0.149], ["N", 0.6667, 0.8333, 0.149], ["N", 0.5, 0.0, 0.149], ["N", 0.6667, 0.3333, 0.149], ["N", 0.8333, 0.6667, 0.149], ["N", 0.8333, 0.1667, 0.149], ["Ga", 0.0, 0.5, 0.1836], ["Ga", 0.1667, 0.8333, 0.1836], ["Ga", 0.0, 0.0, 0.1836], ["Ga", 0.1667, 0.3333, 0.1836], ["Ga", 0.3333, 0.6667, 0.1836], ["Ga", 0.3333, 0.1667, 0.1836], ["Ga", 0.5, 0.5, 0.1836], ["Ga", 0.6667, 0.8333, 0.1836], ["Ga", 0.5, 0.0, 0.1836], ["Ga", 0.6667, 0.3333, 0.1836], ["Ga", 0.8333, 0.6667, 0.1836], ["Ga", 0.8333, 0.1667, 0.1836], ["N", 0.1667, 0.6667, 0.1949], ["N", 0.3333, 1.0, 0.1949], ["N", 0.1667, 0.1667, 0.1949], ["N", 0.3333, 0.5, 0.1949], ["N", 0.5, 0.8333, 0.1949], ["N", 0.5, 0.3333, 0.1949], ["N", 0.6667, 0.6667, 0.1949], ["N", 0.8333, 1.0, 0.1949], ["N", 0.6667, 0.1667, 0.1949], ["N", 0.8333, 0.5, 0.1949], ["N", 0.0, 0.8333, 0.1949], ["N", 1.0, 0.3333, 0.1949], ["H", 0.3333, 1.0, 0.2129], ["H", 0.1667, 0.1667, 0.2129], ["H", 0.3333, 0.5, 0.2129], ["H", 0.5, 0.8333, 0.2129], ["H", 0.6667, 0.6667, 0.2129], ["H", 0.6667, 0.1667, 0.2129], ["H", 0.8333, 0.5, 0.2129], ["H", 0.0, 0.8333, 0.2129], ["H", 1.0, 0.3333, 0.2129], ["Ba", 0.8055, 0.6234, 0.7205], ["O", 0.4845, 0.3376, 0.5798], ["O", 0.607, 0.1499, 0.9097], ["Ba", 0.6212, 0.3127, 0.7557], ["Ba", 0.7246, 0.5618, 0.5554], ["Ba", 0.1815, 0.7387, 0.5565], ["Ba", 0.2383, 0.7433, 0.748], ["O", 0.6718, 0.3354, 0.5303], ["O", 0.6999, 0.6281, 0.7597], ["O", 0.6789, 0.1893, 0.5837], ["O", 0.5427, 0.6405, 0.693], ["O", 0.2209, 0.5802, 0.6405], ["O", 0.3684, 0.3671, 0.6389], ["O", 0.1715, 0.784, 0.8586], ["O", 0.5867, 0.9878, 0.7011], ["O", 0.6671, 0.3197, 0.9644], ["Ba", 0.3815, 0.7359, 0.6764], ["Ba", 0.2496, 0.2084, 0.8918], ["Ba", 0.0848, 0.463, 0.6016], ["O", 0.5747, 0.5614, 0.9687], ["O", 0.7839, 0.6005, 0.6475], ["Ba", 0.1156, 0.5897, 0.8374], ["O", 0.2508, 0.834, 0.7035], ["Ba", 0.8191, 0.0697, 0.6052], ["O", 0.9458, 0.5529, 0.7489], ["Ba", 0.2684, 0.177, 0.6083], ["Ba", 0.5758, 0.8076, 0.5539], ["La", 0.4711, 0.1522, 0.5578], ["Ba", 0.0489, 0.0616, 0.5525], ["O", 0.3019, 0.1502, 0.5305], ["Ba", 0.9328, 0.778, 0.6117], ["La", 0.025, 0.1234, 0.7174], ["O", 0.9421, 0.5778, 0.5857], ["O", 0.135, 0.3216, 0.6955], ["Ba", 0.7129, 0.3887, 0.6088], ["La", 0.4216, 0.0638, 0.7109], ["Ba", 0.654, 0.8432, 0.9492], ["O", 0.5727, 0.874, 0.6413], ["O", 0.2288, 0.9848, 0.91], ["Ba", 0.5354, 0.2242, 0.8149], ["La", 0.4768, 0.1541, 0.9421], ["O", 0.3559, 0.6535, 0.9647], ["Ba", 0.3983, 0.9838, 0.8793], ["O", 0.3892, 0.6296, 0.747], ["Ba", 0.3681, 0.4295, 0.7187], ["Ba", 0.0017, 0.572, 0.6589], ["Ba", 0.4832, 0.6068, 0.616], ["O", 0.1342, 0.8099, 0.6401], ["O", 0.9027, 0.5447, 0.9095], ["Ba", 0.822, 0.2291, 0.5468], ["O", 0.8338, 0.8357, 0.9812], ["O", 0.4334, 0.3211, 0.7831], ["O", 0.0067, 0.5046, 0.9643], ["O", 0.5353, 0.0066, 0.5314], ["Ba", 0.0484, 0.0159, 0.9461], ["O", 0.8725, 0.8869, 0.7058], ["O", 0.8121, 0.0177, 0.5626], ["O", 0.8371, 0.8141, 0.9241], ["O", 0.4123, 0.041, 0.7532], ["Ba", 0.8983, 0.2965, 0.9353], ["O", 0.9879, 0.0172, 0.6412], ["Ba", 0.6593, 0.3671, 0.8895], ["O", 0.3128, 0.1904, 0.9665], ["Ba", 0.9985, 0.385, 0.7725], ["Ba", 0.2071, 0.7275, 0.9438], ["O", 0.4612, 0.3342, 0.9154], ["O", 0.4798, 0.2067, 0.8565], ["Ba", 0.8944, 0.6267, 0.7863], ["Ba", 0.3138, 0.4377, 0.5536], ["Ba", 0.6638, 0.1108, 0.6618], ["O", 0.5373, 0.5614, 0.5284], ["O", 0.3084, 0.6533, 0.5298], ["Ba", 0.4871, 0.5698, 0.7807], ["Ba", 0.5495, 0.4053, 0.6687], ["O", 0.1307, 0.619, 0.7954], ["Ba", 0.3424, 0.4195, 0.9467], ["O", 0.1165, 0.2525, 0.9216], ["O", 0.3333, 0.6587, 0.5849], ["Ba", 0.2276, 0.1096, 0.7657], ["Ba", 0.165, 0.9805, 0.6698], ["O", 0.0927, 0.2824, 0.5286], ["O", 0.1098, 0.8337, 0.9684], ["O", 0.5809, 0.3646, 0.7149], ["Ba", 0.7628, 0.8185, 0.6639], ["O", 0.2799, 0.9763, 0.5808], ["O", 0.8447, 0.8474, 0.5165], ["Ba", 0.1199, 0.3068, 0.6522], ["O", 0.1026, 0.2412, 0.5883], ["O", 0.0157, 0.68, 0.5176], ["Ba", 0.8078, 0.5883, 0.9491], ["O", 0.2321, 0.1282, 0.7208], ["Ba", 0.9893, 0.777, 0.8926], ["Ba", 0.6292, 0.8257, 0.7261], ["O", 0.8822, 0.329, 0.636], ["O", 0.8469, 0.1118, 0.967], ["O", 0.0484, 0.1935, 0.7556], ["O", 0.4757, 0.9733, 0.9648], ["O", 0.6951, 0.7051, 0.5891], ["Ba", 0.3422, 0.8445, 0.6166], ["O", 0.4466, 0.1266, 0.6685], ["O", 0.7778, 0.3759, 0.7975]]}, "definitions": "The barrier for holes is the channel's valence edge less the insulator's, and that for electrons is the insulator's conduction edge less the channel's. By our own rule, the glass's valence edge passes over one filled level for every 20 anions, which in oxides usually puts it 0.2 to 0.7 eV under the highest, and with nitrogen can put it further. Its conduction edge passes over up to as many empty levels that are spread over fewer than ten atoms.", "run_times": ["r²SCAN and HSE06 on the channel's crystal (4 atoms): 11 s on 16 vCPUs (Intel Xeon).", "melt, quench and vibrations of the glass with PET-MAD, 6 runs (88 atoms): 1,085 to 1,331 s each on 4 vCPUs (AMD EPYC).", "r²SCAN relaxation of the glass in the DFT code, 6 runs (88 atoms): 281 to 1,366 s each on 16 vCPUs (AMD EPYC, Intel Xeon).", "levels of the glass in the DFT code, once with HSE06 and twice with dielectric-dependent PBE0, 6 runs (88 atoms): 276 to 841 s each on 16 vCPUs (AMD EPYC, Intel Xeon).", "melt and quench of the insulator on the channel with PET-MAD, 10 runs (269 atoms): 839 to 2,371 s each on 16 vCPUs (AMD EPYC).", "r²SCAN relaxation of the stack in the DFT code, 10 runs (359 atoms): 612 to 1,349 s each on 16 vCPUs (AMD EPYC, Intel Xeon)."]}